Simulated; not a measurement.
{"formula": "ErTl3", "space_group": "Pm-3m", "property": "orbital make-up of the electronic states", "method": {"name": "r²SCAN, with Löwdin's projections of the states", "program": "our DFT code", "known_error": "In our tests on 61 crystals, our DFT code and VASP agreed within 0.05 eV on a centre and 1 point on a share nine times in ten, but another choice of orbitals often changes a share by 10 to 60% of itself, and typically moves a centre by 0.1 eV, or by 0.3 for an early metal's d and 0.7 for a metal's p."}, "notes": ["Our DFT code projects the states on free atoms' orbitals, made orthogonal by Löwdin's method, and our own script averages over energy, so counts and shares are approximate.", "A shell's centre is the mean energy of the middle 80% of its filled states, over all its element's atoms, and its marks are the means around their 10% and 90% points. Its count includes its share of the bonds, so a formally empty shell has one too.", "Energies are from the Fermi level, and states are counted down to −17 eV. A shell may have gaps between its marks, so its centre is a mean and needn't be a level. Weight in a distant band can pull a mark far out, and the centre too.", "Densities of states are of both spins, and are converged to about 5%, except beside narrow peaks and in dips. Those at the Fermi level are averaged over about 0.1 eV, so beside a steep edge they take in its tail.", "The rest of the states lies in shells that aren't named, such as most elements' outer s, or in no orbital, as between the atoms. Most metals' empty p shells aren't projected on, so their neighbours' counts and shares take in part of that weight.", "The d shell of Er is wide enough to take in part of the neighbours' states, so its weight in the filled states and at the Fermi level can be too high.", "These states are calculated without spin–orbit coupling, which would split Tl 6p.", "The remaining notes are on the crystal's structure and ground state.", "Er is calculated as trivalent, with its 4f electrons held in the core, so their moment and levels are left out. Its PAW file is pslibrary's, regenerated with an added f projector that was set by agreement with VASP.", "The ground state's values with spin–orbit coupling are our DFT code's without it, plus the changes that VASP finds in r²SCAN, since our DFT code can't add it with our PAW files that hold 4f electrons in the core."], "caution": "The crystal's structure or ground state is in some doubt; see the notes after the results.", "structure": {"cell": {"a": 4.702}, "sites": [["Er", "1a", 0, 0, 0], ["Tl", "3c", 0, 0.5, 0.5]], "relaxed_in": "r²SCAN", "starting_structure": "a measured one from the Crystallography Open Database"}, "values": {"filled_shells": {"Er 5d": {"electrons_per_atom": 2.1, "centre_eV": -2.24, "lower_mark_eV": -7.7, "upper_mark_eV": -0.2}, "Tl 6s": {"electrons_per_atom": 1.3, "centre_eV": -6.31, "lower_mark_eV": -9.3, "upper_mark_eV": -2.7}, "Tl 6p": {"electrons_per_atom": 1.8, "centre_eV": -3.0, "lower_mark_eV": -8.3, "upper_mark_eV": -0.5}}, "states_at_the_fermi_level_per_eV_per_atom": 0.47, "mean_states_per_eV_per_atom_in_ranges_from_the_fermi_level": {"−1.5 to 0 eV": 0.58, "−0.3 to 0 eV": 0.59, "0 to 0.3 eV": 0.33, "0 to 1.5 eV": 0.41}, "shares_at_the_fermi_level_percent": {"Tl 6p": 48, "Er 5d": 37, "Tl 6s": 12, "the rest": 4}, "states_at_the_fermi_level_per_eV_per_atom_of_its_element": {"Er 5d": 0.68, "Tl 6s": 0.072, "Tl 6p": 0.3}}, "ground_state": {"method": "r²SCAN", "program": "our DFT code", "energy_above_hull_meV_per_atom": 0, "magnetic_order_without_4f_moments": "none"}, "notes_on_the_results": {"notes": ["Within 1.5 eV of the Fermi level the density of states, per eV and atom and averaged over about 0.1 eV, is highest (0.69) at −1.00 eV. It stays above half of that from −2.28 to +0.13 eV. Within 1.5 eV of the Fermi level it is lowest (0.22) at +0.30 eV.", "The remaining notes are on the crystal's structure and ground state.", "Learned potentials relaxed some other structures of this formula and put them higher, and DFT didn't calculate them, so one may still be lower."]}, "run_times": {"this_property": ["Our DFT code, r²SCAN single point with density of states (4 atoms, 8×8×8 k-mesh, 14×14×14 k-mesh for the density of states): 13 s on 4 vCPUs (Intel Xeon)."]}}